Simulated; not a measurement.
{"formula": "LaSe2", "space_group": "P4/nmm", "property": "plasma frequency and Fermi velocity", "method": {"name": "r²SCAN+rVV10", "program": "The DFT code and BoltzTraP2 26.3.1", "known_error": "In our tests on 28 metals, its plasma frequencies missed the measured ones by 13% in the median and were mostly too high, most of all in the magnets Fe and FeSn, at 1.7 and 2.6 times the measured."}, "notes": ["BoltzTraP2 interpolated the bands from 15356 irreducible k-points. The sums over the Fermi surface are at 300 K, without spin–orbit coupling. The plasma frequency is Drude's, unscreened. All electrons are taken to have one mean free path λ, which isn't calculated. Correlations that make electrons heavier are left out.", "The remaining notes are on the crystal's structure and ground state.", "A real form can lie above another if it is made at high pressure or temperature. DFT can also misrank two forms, as r²SCAN puts rutile above anatase, and hcp Co above bcc."], "caution": "Some of these results are doubtful; see the notes after them.", "structure": {"origin_choice": 2, "cell": {"a": 4.213, "c": 8.636}, "sites": [["La", "2c", 0.25, 0.25, 0.2754], ["Se", "2a", 0.75, 0.25, 0], ["Se", "2c", 0.25, 0.25, 0.6345]], "relaxed_in": "r²SCAN+rVV10", "starting_structure": "a calculated one from the Materials Project"}, "values": {"plasma_frequency_eV": 4.99, "rms_fermi_velocity_1e5_m_per_s": 12.6, "resistivity_times_mean_free_path_1e-16_ohm_m2": 25.0, "lowest_plasma_frequency_eV": 0.17, "highest_plasma_frequency_eV": 6.1, "resistivity_times_mean_free_path_along_best_axis_1e-16_ohm_m2": 16.7, "resistivity_times_mean_free_path_along_worst_axis_1e-16_ohm_m2": null}, "ground_state": {"method": "r²SCAN+rVV10", "program": "dft", "energy_above_hull_meV_per_atom": 35, "magnetic_order": "none"}, "notes_on_the_results": {"notes": ["The plasma frequency is 6.10 eV in the ab plane and 0.17 along c, with a root mean square of 4.99. On their own k-mesh, these sums have 0.15 states per eV and atom at the Fermi level.", "The resistivity times λ is 16.7 × 10⁻¹⁶ Ω m² in the ab plane and 20000 along c, with a harmonic mean of 25.0. A product of over 999 isn't given as a value, since it is only rough, and the k-mesh's noise can make it far too low.", "A plasma frequency under 0.2 eV may be mostly the k-mesh's noise.", "The remaining notes are on the crystal's structure and ground state.", "The crystal lies 35 meV per atom above another structure of this formula, one from the Materials Project in space group P2_1/c."]}, "run_times": {"this_property": ["r²SCAN+rVV10 single point with band energies, 2 runs (6 atoms, 294 k-points): 13 s (bands at 60 k-points) and 17 s (bands at 135 k-points) on 4 vCPUs (AMD EPYC).", "r²SCAN+rVV10 single point with band energies, 17 runs (6 atoms, 294 k-points): from 9 s (bands at 320 k-points) to 37 s (bands at 2,560 k-points) on 16 vCPUs (AMD EPYC), summing to 6.5 min.", "BoltzTraP2, band interpolation and Boltzmann transport, 5 runs (6 atoms, 2 bands): from 5 s (60 irreducible k-points) to 33 s (2,176 irreducible k-points) on 4 vCPUs (AMD EPYC), summing to 57 s.", "BoltzTraP2, band interpolation and Boltzmann transport, 2 runs (6 atoms, 2 bands): 2.2 min (5,566 irreducible k-points) and 30 min (15,356 irreducible k-points) on 32 vCPUs.", "Together these used 19 vCPU-hours."]}}